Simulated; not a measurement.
{"series": "Gd on C's site in different crystals", "what_changes": "the host, in order of its band gap", "about": "These values are gathered from the members' own records, and the series may have further members that aren't given here. A pair of members is compared in the methods that have both. The methods disagree on it if two put it in opposite orders, each by more than any stated margin, and it's otherwise too close to tell if one is within that margin. Signs are counted likewise. A percentage is null where the mean size is within the margin. Agreement between methods doesn't show that they're right.", "quantities": [{"quantity": "the donor level, at which it stops being positive, in eV below the conduction-band bottom", "methods_and_checks": ["Each member is one guest atom in a supercell at one k-point, corrected for the cell's size, and usually by a larger cell in r²SCAN, which in narrow gaps has four. With VASP its structures were searched for in PBEsol and relaxed in r²SCAN, with rVV10 where that is named. The hybrids HSE06 and DD-RSH-CAM, in our DFT code, start mainly from those and from each other's, and r²SCAN's levels are set against HSE06's band edges, so the three aren't independent. Spin–orbit coupling is left out. Where an element has several sites, members may be on different ones. A value that isn't settled is left out, and the members' own records have further doubts. On 104 measured levels r²SCAN was 14% of the gap off on average, which passed our mark. It missed on 3d metals on a site and in Ge. On 105 measured levels HSE06 was 13% of the gap off on average, which passed our mark. It missed on 3d metals on a site, on interstitials and in Ge. On 98 measured levels DD-RSH-CAM was 16% of the gap off on average, which passed our mark. It missed on 3d metals on a site, on interstitials, in Ge, on single acceptors, on interstitial hydrogen and on 3d metals. The tests of the method as it's run here weren't blind: the calculation, and our rules for which values count, were refined after results on those cases had been seen, though nothing was fitted to them. In earlier blind tests against measurement, all three passed our mark on hydrogen and missed it on single donors, and r²SCAN passed it on 3d metals and missed it on single acceptors. A level in the gap is never negative, so the tally of signs says nothing here."], "members": [{"member": "SiC (F-43m)", "note": "A spread carrier makes it less sure in HSE06. It isn't settled in DD-RSH-CAM. Its 4f electrons are held in the core.", "r²SCAN": 0.32, "HSE06": 0.41}, {"member": "SiC (P6_3mc)", "note": "It is (+1/−1) in HSE06 and DD-RSH-CAM. Its 4f electrons are held in the core.", "r²SCAN": 0.55, "HSE06": 0.59, "DD-RSH-CAM": 0.67}, {"member": "C (Fd-3m)", "note": "Its 4f electrons are held in the core.", "r²SCAN": 3.89, "HSE06": 4.18, "DD-RSH-CAM": 4.22}, {"member": "Si2CN4 (Aea2)", "note": "Its 4f electrons are held in the core. In DD-RSH-CAM a state came from a start with a further trapped hole, which r²SCAN wasn't given.", "r²SCAN": 3.99, "HSE06": 3.91, "DD-RSH-CAM": 4.46}], "agreement": {"margin": 0.05, "all methods": {"on_each_member's_sign": {"agree": 4, "disagree": 0}, "on_each_pair's_order": {"agree": 5, "disagree": 1}}, "HSE06 against r²SCAN": {"on_each_member's_sign": {"agree": 4, "disagree": 0}, "on_each_pair's_order": {"agree": 5, "disagree": 1}, "mean_difference": 0.085, "mean_absolute_difference_as_percent_of_the_mean_size": 5.7, "mean_absolute_difference_in_changes_between_members_as_percent_of_their_mean_size": 8.1}, "DD-RSH-CAM against r²SCAN": {"on_each_member's_sign": {"agree": 3, "disagree": 0}, "on_each_pair's_order": {"agree": 3, "disagree": 0}, "mean_difference": 0.307, "mean_absolute_difference_as_percent_of_the_mean_size": 10.9, "mean_absolute_difference_in_changes_between_members_as_percent_of_their_mean_size": 10.2}}}, {"quantity": "the acceptor level, at which it turns negative, in eV above the valence-band top", "methods_and_checks": ["Each member is one guest atom in a supercell at one k-point, corrected for the cell's size, and usually by a larger cell in r²SCAN, which in narrow gaps has four. With VASP its structures were searched for in PBEsol and relaxed in r²SCAN, with rVV10 where that is named. The hybrids HSE06 and DD-RSH-CAM, in our DFT code, start mainly from those and from each other's, and r²SCAN's levels are set against HSE06's band edges, so the three aren't independent. Spin–orbit coupling is left out. Where an element has several sites, members may be on different ones. A value that isn't settled is left out, and the members' own records have further doubts. On 104 measured levels r²SCAN was 14% of the gap off on average, which passed our mark. It missed on 3d metals on a site and in Ge. On 105 measured levels HSE06 was 13% of the gap off on average, which passed our mark. It missed on 3d metals on a site, on interstitials and in Ge. On 98 measured levels DD-RSH-CAM was 16% of the gap off on average, which passed our mark. It missed on 3d metals on a site, on interstitials, in Ge, on single acceptors, on interstitial hydrogen and on 3d metals. The tests of the method as it's run here weren't blind: the calculation, and our rules for which values count, were refined after results on those cases had been seen, though nothing was fitted to them. In earlier blind tests against measurement, all three passed our mark on hydrogen and missed it on single donors, and r²SCAN passed it on 3d metals and missed it on single acceptors. A level in the gap is never negative, so the tally of signs says nothing here."], "members": [{"member": "SiC (F-43m)", "note": "None was found in r²SCAN and HSE06. It isn't settled in DD-RSH-CAM. Its 4f electrons are held in the core."}, {"member": "SiC (P6_3mc)", "note": "It is (+1/−1) in HSE06 and DD-RSH-CAM. Its 4f electrons are held in the core.", "r²SCAN": 2.61, "HSE06": 2.55, "DD-RSH-CAM": 2.66}, {"member": "C (Fd-3m)", "note": "Its 4f electrons are held in the core.", "r²SCAN": 2.48, "HSE06": 2.28, "DD-RSH-CAM": 2.47}, {"member": "Si2CN4 (Aea2)", "note": "Its 4f electrons are held in the core. In DD-RSH-CAM a state came from a start with a further trapped hole, which r²SCAN wasn't given.", "r²SCAN": 2.77, "HSE06": 2.53, "DD-RSH-CAM": 3.71}], "agreement": {"margin": 0.05, "all methods": {"on_each_member's_sign": {"agree": 3, "disagree": 0}, "on_each_pair's_order": {"agree": 2, "disagree": 0, "too_close_to_tell": 1}}, "HSE06 against r²SCAN": {"on_each_member's_sign": {"agree": 3, "disagree": 0}, "on_each_pair's_order": {"agree": 2, "disagree": 0, "too_close_to_tell": 1}, "mean_difference": -0.167, "mean_absolute_difference_as_percent_of_the_mean_size": 6.4, "mean_absolute_difference_in_changes_between_members_as_percent_of_their_mean_size": 62.1}, "DD-RSH-CAM against r²SCAN": {"on_each_member's_sign": {"agree": 3, "disagree": 0}, "on_each_pair's_order": {"agree": 3, "disagree": 0}, "mean_difference": 0.327, "mean_absolute_difference_as_percent_of_the_mean_size": 12.7, "mean_absolute_difference_in_changes_between_members_as_percent_of_their_mean_size": 327.6}}}, {"quantity": "formation energy from the elements at 0 K, with the Fermi level in mid-gap, in eV", "methods_and_checks": ["The guest comes from its element at 0 K, and any atom that it replaces returns to its own, so no compound limits their chemical potentials. The Fermi level is in the middle of HSE06's gap, and each method has its own lowest charge there. The elements have r²SCAN's structures and magnetic orders in each method, but for weak moments and moves worth under 0.05 eV, and any change that r²SCAN found in a larger supercell is added in each. Unless it's noted otherwise, the r²SCAN and rev-vdW-DF2 values are VASP's, shifted by our DFT code's difference from it on single points in r²SCAN. The HSE06 value comes from the same code and supercells as its levels, with no dispersion forces. The rev-vdW-DF2 value comes from single points in VASP on r²SCAN's structures and spins, at each charge within 0.5 eV of the lowest in r²SCAN. HSE06's and rev-vdW-DF2's formation energies haven't been checked against measurements."], "members": [{"member": "SiC (F-43m)", "note": "The charge in mid-gap is +2 in r²SCAN, +3 in HSE06, +2 in rev-vdW-DF2. The 4f electrons of Gd are held in the core, in the metal too, which may move all these values alike by some tenths of an eV. Its 4f electrons are held in the core.", "r²SCAN": 9.16, "HSE06": 9.36, "rev-vdW-DF2": 8.9}, {"member": "SiC (P6_3mc)", "note": "The 4f electrons of Gd are held in the core, in the metal too, which may move all these values alike by some tenths of an eV. Its 4f electrons are held in the core.", "r²SCAN": 9.55, "HSE06": 9.65, "rev-vdW-DF2": 9.41}, {"member": "C (Fd-3m)", "note": "The 4f electrons of Gd are held in the core, in the metal too, which may move all these values alike by some tenths of an eV. Its 4f electrons are held in the core.", "r²SCAN": 17.39, "HSE06": 17.48, "rev-vdW-DF2": 17.0}], "agreement": {"margin": 0.1, "all methods": {"on_each_member's_sign": {"agree": 3, "disagree": 0}, "on_each_pair's_order": {"agree": 3, "disagree": 0}}, "HSE06 against r²SCAN": {"on_each_member's_sign": {"agree": 3, "disagree": 0}, "on_each_pair's_order": {"agree": 3, "disagree": 0}, "mean_difference": 0.13, "mean_absolute_difference_as_percent_of_the_mean_size": 1.1, "mean_absolute_difference_in_changes_between_members_as_percent_of_their_mean_size": 1.3}, "rev-vdW-DF2 against r²SCAN": {"on_each_member's_sign": {"agree": 3, "disagree": 0}, "on_each_pair's_order": {"agree": 3, "disagree": 0}, "mean_difference": -0.263, "mean_absolute_difference_as_percent_of_the_mean_size": 2.2, "mean_absolute_difference_in_changes_between_members_as_percent_of_their_mean_size": 3.0}}}]}